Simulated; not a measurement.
{"material": "amorphous SiO₂/largely crystalline HfO₂ with an oxide layer of 50% Ce and 50% In", "family": "dipole layers between amorphous silica and largely crystalline hafnia", "design": {"dopant": "Ce", "codopant": "In", "share": 50}, "added_cations_1e14_per_cm2": {"Ce": 3.63, "In": 3.63}, "method": "Learned potentials made this structure. NEP89 quenched the two films, and PET-MAD relaxed them, and then, with every mass set to 25 u, melted the middle of the stack at 5000 K, held it at 3200 K for 4.5 ps, cooled it to 1400 K in 9 ps and then to 100 K, and relaxed it. r²SCAN at 500 eV (PAW, Γ point, dipole correction) then relaxed it for up to 12 steps, towards 0.12 eV/Å. Atoms tagged 0 stayed where the potentials put them, and those tagged 2 moved as one body. The undoped stacks' and crystalline oxides' values were calculated beforehand in the DFT code, with the same PAW files. A threshold shift is the vacuum step of a blank, which is the same stack with a layer of HfO₂, less this stack's.", "check_against_measurements": "This method missed its check: for six elements, differences between mean shifts were 0.32 V off, where 0.25 was allowed and predicting no change gives 0.44. That supports a large change's direction, and not its size. The other quantities are unchecked. No measured shift was compared for Ce. No measured shift was compared for In.", "limits": "There is no silicon channel, gate metal or fixed charge, and the layer was put at the interface by hand. The potentials have no explicit long-range electrostatics. PET-MAD's energies favour large dipoles more than r²SCAN's do, so it probably exaggerates differences between layers. The slab's free faces can set its gap. The melt's height is fixed by an assumed volume for each oxide, which the added thickness mostly repeats.", "note": "This is one small glass. Its step scatters from glass to glass by 0.6 to 1.2 V, depending on the layer, so only the mean of many is a prediction. A state's shares are as the DFT code divides it among the atoms, and another division would give other shares.", "zero_of_the_shifts": "The blank only adds HfO₂ to HfO₂, which should shift nothing, yet its vacuum step lies 0.26 ± 0.05 V from that of the stack with no layer, for an unknown cause. So the zero of these shifts is unsure by about that much, and those from the blank were mostly more negative than the measured ones.", "threshold_shift_of_all_cells_V": {"mean": -0.339, "standard_error": 0.061, "cells": 121, "mean_from_the_stack_with_no_layer": -0.083}, "r2SCAN": {"vacuum_step_hafnia_less_silica_eV": -1.12, "slab_gap_eV": 0.983, "highest_filled_state_shares": {"O": 0.95, "Si": 0.0, "Hf": 0.04, "Ce": 0.0, "In": 0.0}, "lowest_empty_state_shares": {"O": 0.04, "Si": 0.0, "Hf": 0.0, "Ce": 0.96, "In": 0.0}, "threshold_shift_V": -0.45, "largest_force_left_eV_per_angstrom": 0.111, "dopants": {"Ce": {"effective_coordination_number": 4.99, "oxygen_bond_angstrom": 2.247, "share_of_its_oxygens_on_Si": 0.16, "share_of_its_oxygens_on_Hf": 0.79}, "In": {"effective_coordination_number": 4.58, "oxygen_bond_angstrom": 2.092, "share_of_its_oxygens_on_Si": 0.56, "share_of_its_oxygens_on_Hf": 0.44}}, "Si_O_Si_bridges": 41, "oxygens_on_one_Si": 14, "O_O_bonds": 0}, "structure_from_the_learned_potentials": {"cell_angstrom": [10.5, 10.5, 29.0], "elements": "O Si Si O O Si Si O O Si O O O O O O Si Si O O O O O Si O O O O O Si O O Si Si Si O O O O O Si O Si O O Si O Si O O O O O O Si Si Si O Si O Si O O O O O Si Si Si O O O O O O O Hf O O Hf Hf O Hf O Hf O O Hf O O O Hf O O Hf O Hf O O Hf O O O O Hf O O O Hf Hf O O O Hf O Hf O Hf O O O Hf O Hf O Hf O O O Hf O O Hf O O Hf O Hf O O O Hf O O O O O O O O O O Ce Ce O Ce O O Ce O In O O In In In", "tags": "0111011010010010000011001111000001011000110100110100011000110100110110001221211212112121121222211112112222122112222121112112211212111221221121221111111111111111111111", "positions_angstrom": [[3.617, 1.126, 7.242], [7.692, 3.564, 15.688], [6.956, 1.662, 10.828], [5.944, 0.561, 11.504], [2.63, 7.328, 5.415], [6.061, 6.93, 12.445], [4.104, 4.776, 13.787], [6.095, 4.151, 5.652], [7.613, 6.546, 12.657], [1.507, 3.139, 6.038], [9.418, 0.23, 5.869], [4.398, 8.936, 10.604], [2.141, 4.634, 5.799], [0.182, 6.115, 5.861], [6.087, 2.746, 9.992], [10.441, 2.784, 5.706], [6.279, 2.517, 5.843], [1.749, 6.162, 6.191], [7.219, 9.412, 6.721], [8.988, 1.961, 7.792], [6.946, 0.856, 18.367], [7.917, 0.791, 9.885], [2.459, 2.173, 5.141], [8.832, 9.543, 6.822], [2.331, 6.401, 16.149], [6.299, 6.284, 20.271], [9.379, 1.032, 13.521], [3.952, 10.326, 12.905], [9.32, 8.074, 6.426], [2.61, 7.685, 8.511], [4.846, 8.746, 6.182], [6.202, 2.205, 7.442], [6.778, 5.261, 6.643], [9.134, 7.183, 12.418], [9.443, 6.507, 6.797], [1.719, 2.566, 11.814], [4.928, 6.114, 13.266], [1.699, 2.822, 7.633], [9.465, 6.393, 8.429], [7.808, 2.2, 5.391], [1.421, 1.389, 10.693], [5.74, 6.688, 10.853], [3.26, 8.761, 5.959], [1.372, 7.836, 9.648], [5.09, 1.649, 5.126], [9.194, 1.832, 6.167], [2.695, 1.525, 9.669], [5.051, 9.734, 11.878], [9.324, 9.931, 8.32], [0.004, 1.402, 9.893], [3.969, 6.852, 8.825], [2.619, 8.9, 7.436], [6.53, 4.688, 8.143], [1.492, 0.019, 11.552], [8.794, 2.536, 13.19], [3.077, 2.262, 8.269], [6.088, 8.315, 7.088], [6.265, 6.781, 6.598], [0.06, 6.698, 9.728], [7.588, 2.845, 14.251], [3.602, 1.123, 5.611], [5.735, 5.459, 17.799], [8.343, 5.433, 6.298], [1.749, 6.509, 7.799], [0.349, 9.486, 14.867], [7.958, 2.473, 11.798], [5.746, 3.326, 8.52], [9.24, 0.907, 8.991], [5.04, 7.652, 9.795], [5.972, 8.356, 8.721], [3.092, 10.142, 5.108], [4.138, 3.494, 8.369], [5.259, 7.723, 15.714], [0.186, 7.995, 21.868], [0.235, 9.746, 23.823], [6.795, 8.134, 18.3], [1.601, 9.744, 22.348], [0.737, 4.345, 18.151], [8.264, 4.524, 18.598], [6.85, 2.738, 22.366], [8.115, 9.69, 18.634], [5.439, 0.992, 21.878], [4.515, 2.527, 16.461], [4.414, 0.471, 17.197], [9.442, 4.489, 23.458], [10.266, 6.352, 16.218], [8.294, 9.742, 23.888], [10.112, 4.798, 19.756], [6.907, 10.37, 15.406], [7.961, 4.488, 22.08], [6.668, 9.735, 20.262], [6.85, 6.239, 22.366], [3.037, 9.742, 23.882], [8.296, 6.242, 23.888], [1.601, 2.744, 22.345], [4.087, 1.547, 14.843], [5.396, 8.095, 19.726], [3.592, 4.859, 19.346], [4.552, 3.571, 12.813], [6.853, 9.74, 22.362], [1.833, 1.12, 18.297], [1.585, 9.8, 20.19], [5.48, 2.738, 23.839], [5.434, 4.487, 21.88], [1.6, 6.244, 22.348], [2.716, 7.995, 22.064], [1.139, 6.127, 20.28], [7.964, 7.99, 22.075], [9.44, 7.991, 23.458], [2.464, 3.339, 18.737], [3.954, 7.746, 18.355], [5.436, 7.983, 21.879], [8.294, 2.738, 23.892], [9.442, 0.991, 23.457], [5.481, 6.236, 23.839], [1.006, 8.035, 16.113], [0.184, 4.493, 21.867], [5.457, 1.007, 19.687], [1.103, 8.656, 17.938], [4.514, 4.601, 15.378], [0.237, 2.744, 23.824], [0.286, 0.921, 19.669], [6.6, 2.791, 20.139], [4.183, 4.492, 23.46], [5.479, 9.74, 23.829], [4.303, 6.44, 16.776], [9.424, 0.778, 17.938], [2.718, 0.992, 22.062], [9.342, 6.655, 19.162], [4.183, 7.991, 23.46], [2.42, 4.823, 13.742], [2.821, 9.143, 16.151], [8.217, 2.498, 18.303], [2.714, 4.496, 22.064], [0.236, 6.242, 23.825], [2.826, 9.851, 18.198], [0.189, 0.998, 21.866], [4.184, 0.991, 23.459], [1.496, 2.656, 20.302], [9.537, 2.65, 19.783], [7.967, 0.99, 22.072], [5.509, 4.548, 19.604], [3.038, 2.743, 23.875], [3.037, 6.245, 23.88], [0.657, 5.307, 10.304], [9.506, 9.715, 19.972], [9.51, 7.338, 10.821], [7.719, 5.161, 15.689], [9.037, 2.918, 16.409], [8.99, 8.707, 12.981], [4.216, 9.924, 19.704], [10.334, 6.367, 13.126], [0.925, 4.662, 15.855], [8.025, 6.424, 17.398], [9.996, 3.58, 13.375], [8.898, 0.002, 15.555], [4.457, 2.557, 18.69], [2.64, 3.336, 16.69], [4.759, 9.766, 15.282], [8.93, 8.772, 16.926], [0.077, 9.904, 12.797], [6.526, 2.942, 16.678], [5.84, 8.563, 12.726], [3.472, 1.882, 12.875], [0.846, 4.71, 12.239], [0.351, 8.008, 19.775]]}, "structure_after_r2SCAN": {"cell_angstrom": [10.5, 10.5, 29.0], "elements": "O Si Si O O Si Si O O Si O O O O O O Si Si O O O O O Si O O O O O Si O O Si Si Si O O O O O Si O Si O O Si O Si O O O O O O Si Si Si O Si O Si O O O O O Si Si Si O O O O O O O Hf O O Hf Hf O Hf O Hf O O Hf O O O Hf O O Hf O Hf O O Hf O O O O Hf O O O Hf Hf O O O Hf O Hf O Hf O O O Hf O Hf O Hf O O O Hf O O Hf O O Hf O Hf O O O Hf O O O O O O O O O O Ce Ce O Ce O O Ce O In O O In In In", "tags": "0111011010010010000011001111000001011000110100110100011000110100110110001221211212112121121222211112112222122112222121112112211212111221221121221111111111111111111111", "positions_angstrom": [[3.617, 1.126, 7.242], [7.446, 3.827, 15.57], [6.962, 1.698, 10.817], [5.981, 0.598, 11.519], [2.63, 7.328, 5.415], [6.038, 6.988, 12.443], [3.979, 4.901, 13.715], [6.095, 4.151, 5.652], [7.591, 6.6, 12.657], [1.507, 3.139, 6.038], [9.418, 0.23, 5.869], [4.399, 8.991, 10.598], [2.141, 4.634, 5.799], [0.182, 6.115, 5.861], [6.059, 2.746, 9.988], [10.441, 2.784, 5.706], [6.279, 2.517, 5.843], [1.749, 6.162, 6.191], [7.219, 9.412, 6.721], [8.988, 1.961, 7.792], [6.601, 1.165, 18.274], [7.93, 0.808, 9.905], [2.459, 2.173, 5.141], [8.832, 9.543, 6.822], [2.036, 6.567, 16.01], [5.904, 6.586, 20.16], [9.251, 1.204, 13.506], [3.97, 10.432, 12.89], [9.32, 8.074, 6.426], [2.61, 7.685, 8.511], [4.846, 8.746, 6.182], [6.202, 2.205, 7.442], [6.778, 5.261, 6.643], [9.098, 7.252, 12.397], [9.443, 6.507, 6.797], [1.65, 2.678, 11.748], [4.879, 6.205, 13.255], [1.699, 2.822, 7.633], [9.465, 6.393, 8.429], [7.808, 2.2, 5.391], [1.396, 1.448, 10.679], [5.72, 6.724, 10.857], [3.26, 8.761, 5.959], [1.367, 7.858, 9.635], [5.09, 1.649, 5.126], [9.194, 1.832, 6.167], [2.695, 1.538, 9.68], [5.058, 9.79, 11.876], [9.324, 9.931, 8.32], [-0.004, 1.403, 9.872], [3.969, 6.852, 8.825], [2.619, 8.9, 7.436], [6.53, 4.688, 8.143], [1.461, 0.13, 11.627], [8.696, 2.709, 13.154], [3.077, 2.262, 8.269], [6.088, 8.315, 7.088], [6.265, 6.781, 6.598], [0.055, 6.723, 9.704], [7.453, 3.049, 14.154], [3.602, 1.123, 5.611], [5.456, 5.698, 17.701], [8.343, 5.433, 6.298], [1.749, 6.509, 7.799], [0.086, 9.703, 14.85], [7.948, 2.605, 11.724], [5.746, 3.326, 8.52], [9.233, 0.907, 8.984], [5.024, 7.686, 9.799], [5.972, 8.356, 8.721], [3.092, 10.142, 5.108], [4.138, 3.494, 8.369], [5.009, 7.883, 15.702], [-0.219, 8.311, 21.758], [-0.17, 10.062, 23.713], [6.436, 8.428, 18.218], [1.196, 10.06, 22.238], [0.376, 4.627, 18.004], [7.921, 4.826, 18.51], [6.444, 3.053, 22.257], [7.73, 9.995, 18.56], [5.033, 1.308, 21.768], [4.21, 2.832, 16.356], [4.113, 0.709, 17.163], [9.036, 4.804, 23.349], [9.972, 6.629, 16.154], [7.888, 10.058, 23.778], [9.77, 5.092, 19.643], [6.654, 10.619, 15.344], [7.556, 4.803, 21.97], [6.29, 10.055, 20.154], [6.444, 6.554, 22.256], [2.631, 10.058, 23.773], [7.89, 6.558, 23.778], [1.195, 3.059, 22.236], [3.809, 1.711, 14.813], [5.029, 8.401, 19.64], [3.226, 5.167, 19.118], [4.454, 3.68, 12.772], [6.448, 10.055, 22.252], [1.479, 1.409, 18.184], [1.209, 10.103, 20.066], [5.074, 3.054, 23.729], [5.029, 4.803, 21.77], [1.194, 6.56, 22.238], [2.31, 8.31, 21.954], [0.768, 6.429, 20.151], [7.559, 8.305, 21.965], [9.034, 8.306, 23.348], [2.086, 3.62, 18.574], [3.614, 8.003, 18.264], [5.03, 8.299, 21.77], [7.889, 3.053, 23.782], [9.036, 1.307, 23.347], [5.075, 6.552, 23.729], [0.794, 8.24, 16.028], [-0.221, 4.809, 21.757], [5.087, 1.301, 19.569], [0.774, 8.918, 17.825], [4.298, 4.731, 15.329], [-0.168, 3.059, 23.714], [-0.076, 1.231, 19.56], [6.214, 3.093, 20.024], [3.778, 4.807, 23.351], [5.074, 10.056, 23.72], [3.974, 6.663, 16.748], [9.071, 1.071, 17.826], [2.313, 1.308, 21.952], [8.976, 6.959, 19.046], [3.778, 8.306, 23.351], [2.321, 5.0, 13.639], [2.573, 9.34, 16.082], [7.863, 2.808, 18.201], [2.309, 4.812, 21.954], [-0.17, 6.558, 23.715], [2.483, 10.137, 18.115], [-0.216, 1.313, 21.756], [3.779, 1.306, 23.349], [1.127, 2.99, 20.17], [9.172, 2.944, 19.68], [7.561, 1.306, 21.962], [5.121, 4.84, 19.517], [2.632, 3.059, 23.765], [2.632, 6.561, 23.77], [0.659, 5.33, 10.258], [9.138, 10.03, 19.873], [9.508, 7.33, 10.81], [7.436, 5.423, 15.548], [8.797, 3.271, 16.348], [8.91, 8.799, 12.858], [3.84, 10.215, 19.624], [10.292, 6.458, 13.165], [0.546, 4.909, 15.696], [7.659, 6.71, 17.296], [9.914, 3.738, 13.377], [8.669, 0.256, 15.546], [4.105, 2.861, 18.542], [2.283, 3.587, 16.525], [4.555, 9.984, 15.306], [8.546, 9.071, 16.859], [-0.07, 10.077, 12.773], [6.271, 3.172, 16.528], [5.828, 8.615, 12.717], [3.396, 1.971, 12.799], [0.809, 4.799, 12.188], [-0.026, 8.317, 19.665]]}, "run_times": ["melt and quench of 2 cells with the learned potential PET-MAD, 64 runs (166 atoms): 2,064 to 6,425 s each on 4 vCPUs (AMD EPYC, Intel Xeon).", "r²SCAN relaxation, 127 runs (166 atoms): 439 to 4,465 s each on 16 vCPUs (AMD EPYC, Intel Xeon).", "HSE06 single point, 4 runs (166 atoms): 802 to 1,595 s each on 16 vCPUs (AMD EPYC, Intel Xeon).", "r²SCAN relaxation, with no result as it passed its time limit: 21,604 s on 16 vCPUs (AMD EPYC)."]}